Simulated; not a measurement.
{"material": "amorphous SiO₂/largely crystalline HfO₂ with an oxide layer of 75% Th and 25% Al", "family": "dipole layers between amorphous silica and largely crystalline hafnia", "design": {"dopant": "Th", "codopant": "Al", "share": 25}, "added_cations_1e14_per_cm2": {"Al": 1.81, "Th": 5.44}, "method": "Learned potentials made this structure. NEP89 quenched the two films, and PET-MAD relaxed them, and then, with every mass set to 25 u, melted the middle of the stack at 5000 K, held it at 3200 K for 4.5 ps, cooled it to 1400 K in 9 ps and then to 100 K, and relaxed it. r²SCAN at 500 eV (PAW, Γ point, dipole correction) then relaxed it for up to 12 steps, towards 0.12 eV/Å. Atoms tagged 0 stayed where the potentials put them, and those tagged 2 moved as one body. The undoped stacks' and crystalline oxides' values were calculated beforehand in the DFT code, with the same PAW files. A threshold shift is the vacuum step of a blank, which is the same stack with a layer of HfO₂, less this stack's.", "check_against_measurements": "This method missed its check: for six elements, differences between mean shifts were 0.32 V off, where 0.25 was allowed and predicting no change gives 0.44. That supports a large change's direction, and not its size. The other quantities are unchecked. Measured with Al alone, in other stacks: +40 mV for each 10¹⁴/cm² (Suarez-Segovia et al., IEEE Electron Device Letters), and +0.12 V for 0.56 nm of its oxide (Zheng et al., IEEE Transactions on Electron Devices, 2022). No measured shift was compared for Th.", "limits": "There is no silicon channel, gate metal or fixed charge, and the layer was put at the interface by hand. The potentials have no explicit long-range electrostatics. PET-MAD's energies favour large dipoles more than r²SCAN's do, so it probably exaggerates differences between layers. The slab's free faces can set its gap. The melt's height is fixed by an assumed volume for each oxide, which the added thickness mostly repeats.", "note": "This is one small glass. Its step scatters from glass to glass by 0.6 to 1.2 V, depending on the layer, so only the mean of many is a prediction. A state's shares are as the DFT code divides it among the atoms, and another division would give other shares.", "zero_of_the_shifts": "The blank only adds HfO₂ to HfO₂, which should shift nothing, yet its vacuum step lies 0.26 ± 0.05 V from that of the stack with no layer, for an unknown cause. So the zero of these shifts is unsure by about that much, and those from the blank were mostly more negative than the measured ones. This layer's mean shift is negative from the blank and positive from the stack with no layer, so the calculation doesn't show which way it moves a threshold.", "threshold_shift_of_all_cells_V": {"mean": -0.252, "standard_error": 0.064, "cells": 127, "mean_from_the_stack_with_no_layer": 0.019}, "r2SCAN": {"vacuum_step_hafnia_less_silica_eV": -1.135, "slab_gap_eV": 4.491, "highest_filled_state_shares": {"Si": 0.0, "O": 0.95, "Hf": 0.04, "Al": 0.0, "Th": 0.0}, "lowest_empty_state_shares": {"Si": 0.01, "O": 0.34, "Hf": 0.27, "Al": 0.0, "Th": 0.38}, "threshold_shift_V": -0.731, "largest_force_left_eV_per_angstrom": 0.214, "dopants": {"Al": {"effective_coordination_number": 4.1, "oxygen_bond_angstrom": 1.788, "share_of_its_oxygens_on_Si": 0.78, "share_of_its_oxygens_on_Hf": 0.11}, "Th": {"effective_coordination_number": 5.36, "oxygen_bond_angstrom": 2.305, "share_of_its_oxygens_on_Si": 0.36, "share_of_its_oxygens_on_Hf": 0.56}}, "Si_O_Si_bridges": 42, "oxygens_on_one_Si": 12, "O_O_bonds": 0}, "structure_from_the_learned_potentials": {"cell_angstrom": [10.5, 10.5, 29.0], "elements": "Si O O O O Si O Si O O O O O O O O Si O O O O Si Si O Si Si Si Si O O O O O O O O O Si O O O Si Si O O O Si O Si Si Si Si O O Si O O O O O O O Si Si O O Si Si O Si O O O O O O O Hf O O O O O O Hf Hf Hf Hf Hf Hf Hf O O Hf Hf Hf Hf Hf Hf Hf Hf Hf Hf O O O O O Hf O O O Hf O O Hf O O O O O O O O O O O O O Hf O O Hf O O O O O Hf O O O O O O Al O Al O O Th O O O O Th O Th O O Th O O Th Th O O", "tags": "00000110011001011111111110001000100000011011111001110100100101001111111022111212111212111222212111111221221221112122111222122212221122221112211211111111111111111111111", "positions_angstrom": [[9.438, 1.567, 7.419], [3.667, 6.087, 7.578], [10.252, 8.343, 5.798], [7.912, 2.169, 7.572], [0.241, 3.894, 8.7], [0.508, 9.053, 11.546], [7.871, 9.905, 13.223], [0.986, 3.529, 7.326], [6.335, 0.138, 7.333], [6.462, 7.43, 12.174], [6.815, 0.679, 11.194], [3.45, 8.221, 9.102], [4.907, 9.695, 5.441], [1.348, 1.915, 11.17], [9.073, 8.654, 8.298], [0.606, 5.283, 10.912], [0.723, 4.998, 12.486], [5.128, 2.75, 11.448], [1.395, 9.853, 14.928], [6.282, 1.344, 13.727], [2.006, 9.456, 12.05], [5.241, 6.932, 11.318], [7.412, 0.863, 12.682], [0.566, 1.662, 13.783], [10.022, 4.883, 9.747], [6.342, 1.71, 7.688], [2.511, 9.424, 8.511], [1.383, 8.343, 6.002], [9.949, 5.731, 15.414], [2.467, 2.821, 7.449], [5.47, 8.047, 7.382], [5.261, 2.635, 6.872], [8.526, 2.073, 12.496], [9.355, 0.16, 6.638], [1.267, 4.969, 6.652], [10.402, 2.577, 6.563], [9.43, 6.233, 9.038], [3.481, 10.419, 5.853], [10.253, 1.352, 8.813], [1.857, 10.472, 9.52], [5.34, 6.666, 9.695], [2.72, 5.62, 6.332], [5.495, 4.037, 12.371], [8.886, 3.987, 10.54], [5.643, 1.704, 9.178], [7.112, 4.282, 12.5], [1.781, 2.141, 12.746], [7.583, 8.795, 6.053], [6.082, 9.27, 6.518], [5.402, 1.288, 10.713], [3.646, 9.454, 12.148], [9.458, 7.78, 9.6], [2.229, 6.995, 5.568], [10.256, 10.429, 11.06], [9.071, 9.065, 6.709], [2.196, 9.582, 5.283], [3.169, 1.645, 13.391], [1.453, 8.596, 7.608], [3.56, 4.339, 5.665], [8.465, 8.052, 10.796], [3.37, 10.364, 7.494], [0.467, 8.083, 10.229], [4.518, 7.212, 8.39], [3.714, 2.834, 6.352], [10.155, 8.454, 12.777], [9.733, 4.398, 12.98], [0.54, 0.696, 15.142], [8.556, 3.637, 12.094], [4.885, 3.762, 13.856], [0.642, 0.873, 10.095], [1.755, 3.785, 12.886], [3.457, 1.497, 5.422], [0.157, 9.809, 21.69], [3.661, 2.035, 21.899], [8.889, 5.912, 19.792], [8.813, 7.861, 16.437], [5.515, 8.73, 16.221], [7.16, 0.563, 23.279], [5.392, 3.47, 20.091], [7.156, 9.808, 21.692], [5.372, 0.729, 19.472], [8.937, 8.722, 20.072], [1.897, 3.373, 20.05], [5.408, 6.969, 23.71], [7.108, 4.746, 19.551], [3.659, 0.561, 23.278], [8.699, 2.224, 18.069], [7.087, 10.119, 19.594], [1.958, 7.359, 18.385], [1.908, 8.4, 22.175], [8.909, 3.153, 22.195], [8.907, 4.527, 23.664], [1.91, 1.713, 23.714], [9.01, 7.476, 18.464], [5.409, 8.399, 22.175], [0.03, 10.196, 19.599], [1.872, 2.11, 18.374], [5.247, 2.056, 17.896], [5.403, 7.454, 18.262], [3.741, 4.755, 19.564], [3.579, 10.036, 19.598], [7.158, 5.819, 23.289], [3.658, 5.82, 23.289], [7.219, 0.832, 17.53], [8.908, 6.968, 23.71], [5.407, 9.774, 23.642], [3.608, 8.726, 18.023], [1.906, 4.527, 23.664], [5.409, 3.151, 22.196], [5.339, 8.665, 19.968], [4.81, 1.499, 15.91], [1.961, 5.9, 19.819], [0.158, 5.819, 23.288], [3.669, 3.322, 18.086], [3.656, 4.559, 21.71], [0.159, 0.563, 23.278], [8.928, 3.414, 19.768], [7.214, 8.732, 18.167], [0.202, 6.317, 18.051], [0.157, 4.561, 21.708], [5.408, 4.528, 23.663], [7.159, 4.561, 21.709], [3.711, 6.232, 18.012], [0.159, 2.038, 21.899], [8.911, 9.772, 23.643], [1.907, 6.969, 23.708], [1.406, 1.648, 16.162], [3.658, 7.283, 21.893], [0.157, 7.282, 21.891], [8.909, 8.398, 22.175], [5.492, 5.989, 19.712], [8.908, 3.305, 16.327], [1.91, 3.152, 22.195], [8.909, 1.711, 23.717], [7.158, 7.282, 21.892], [7.16, 2.037, 21.9], [0.623, 3.722, 17.871], [6.839, 3.385, 18.016], [0.205, 4.827, 19.55], [5.411, 1.712, 23.717], [1.909, 9.774, 23.643], [2.562, 4.537, 15.667], [8.695, 0.738, 19.736], [3.654, 9.808, 21.69], [9.544, 0.212, 15.52], [8.038, 8.204, 12.496], [5.576, 6.019, 15.472], [4.727, 2.017, 14.217], [1.862, 0.664, 19.86], [1.282, 6.18, 13.423], [0.158, 7.808, 14.894], [4.003, 7.927, 11.679], [4.772, 5.444, 11.961], [0.002, 1.228, 18.221], [3.41, 0.754, 17.885], [7.505, 9.653, 15.78], [4.291, 0.152, 11.161], [7.7, 5.724, 15.588], [7.236, 6.188, 17.83], [2.017, 8.594, 20.038], [0.476, 3.797, 15.577], [0.243, 8.824, 18.135], [8.197, 7.465, 14.148], [3.589, 5.945, 14.598], [3.543, 9.833, 15.878], [2.351, 7.556, 15.854], [4.097, 9.561, 13.7]]}, "structure_after_r2SCAN": {"cell_angstrom": [10.5, 10.5, 29.0], "elements": "Si O O O O Si O Si O O O O O O O O Si O O O O Si Si O Si Si Si Si O O O O O O O O O Si O O O Si Si O O O Si O Si Si Si Si O O Si O O O O O O O Si Si O O Si Si O Si O O O O O O O Hf O O O O O O Hf Hf Hf Hf Hf Hf Hf O O Hf Hf Hf Hf Hf Hf Hf Hf Hf Hf O O O O O Hf O O O Hf O O Hf O O O O O O O O O O O O O Hf O O Hf O O O O O Hf O O O O O O Al O Al O O Th O O O O Th O Th O O Th O O Th Th O O", "tags": "00000110011001011111111110001000100000011011111001110100100101001111111022111212111212111222212111111221221221112122111222122212221122221112211211111111111111111111111", "positions_angstrom": [[9.438, 1.567, 7.419], [3.667, 6.087, 7.578], [10.252, 8.343, 5.798], [7.912, 2.169, 7.572], [0.241, 3.894, 8.7], [0.462, 9.07, 11.515], [7.82, 9.759, 13.147], [0.986, 3.529, 7.326], [6.335, 0.138, 7.333], [6.322, 7.516, 12.124], [6.763, 0.564, 11.138], [3.45, 8.221, 9.102], [4.907, 9.695, 5.441], [1.408, 1.928, 11.074], [9.073, 8.654, 8.298], [0.574, 5.291, 10.903], [0.723, 4.939, 12.453], [5.15, 2.671, 11.526], [1.205, 9.714, 14.723], [6.338, 1.217, 13.721], [1.959, 9.475, 11.982], [5.14, 6.904, 11.298], [7.415, 0.733, 12.596], [0.553, 1.575, 13.57], [10.007, 4.883, 9.728], [6.342, 1.71, 7.688], [2.511, 9.424, 8.511], [1.383, 8.343, 6.002], [9.611, 5.583, 15.444], [2.467, 2.821, 7.449], [5.47, 8.047, 7.382], [5.261, 2.635, 6.872], [8.483, 1.981, 12.386], [9.355, 0.16, 6.638], [1.267, 4.969, 6.652], [10.402, 2.577, 6.563], [9.43, 6.233, 9.038], [3.481, 10.419, 5.853], [10.253, 1.352, 8.813], [1.838, 10.458, 9.499], [5.315, 6.636, 9.682], [2.72, 5.62, 6.332], [5.498, 4.025, 12.366], [8.856, 3.969, 10.483], [5.642, 1.734, 9.179], [7.13, 4.237, 12.49], [1.818, 2.123, 12.652], [7.583, 8.795, 6.053], [6.082, 9.27, 6.518], [5.37, 1.24, 10.686], [3.59, 9.413, 12.064], [9.434, 7.768, 9.581], [2.229, 6.995, 5.568], [10.229, 10.458, 11.039], [9.071, 9.065, 6.709], [2.196, 9.582, 5.283], [3.197, 1.664, 13.348], [1.453, 8.596, 7.608], [3.56, 4.339, 5.665], [8.357, 8.014, 10.697], [3.37, 10.364, 7.494], [0.422, 8.098, 10.205], [4.518, 7.212, 8.39], [3.714, 2.834, 6.352], [10.08, 8.441, 12.694], [9.758, 4.228, 12.91], [0.409, 0.587, 14.913], [8.54, 3.551, 12.015], [5.007, 3.776, 13.915], [0.644, 0.871, 10.074], [1.796, 3.76, 12.797], [3.457, 1.497, 5.422], [-0.066, 9.806, 21.399], [3.438, 2.033, 21.607], [8.689, 5.948, 19.558], [8.45, 7.978, 16.042], [5.283, 8.971, 16.052], [6.937, 0.56, 22.987], [5.165, 3.441, 19.768], [6.933, 9.806, 21.4], [5.19, 0.729, 19.352], [8.736, 8.692, 19.762], [1.664, 3.395, 19.745], [5.185, 6.967, 23.418], [6.925, 4.808, 19.277], [3.436, 0.559, 22.986], [8.618, 2.255, 17.95], [6.905, 10.102, 19.338], [1.71, 7.369, 18.064], [1.685, 8.398, 21.883], [8.686, 3.151, 21.903], [8.684, 4.525, 23.372], [1.687, 1.71, 23.423], [8.774, 7.465, 18.13], [5.186, 8.397, 21.883], [-0.131, 10.119, 19.308], [1.66, 2.068, 18.137], [5.119, 2.119, 17.876], [5.236, 7.431, 17.743], [3.512, 4.77, 19.25], [3.426, 9.985, 19.337], [6.935, 5.817, 22.997], [3.435, 5.817, 22.997], [7.037, 0.869, 17.46], [8.685, 6.966, 23.418], [5.184, 9.771, 23.35], [3.395, 8.689, 17.746], [1.683, 4.525, 23.372], [5.186, 3.149, 21.904], [5.133, 8.658, 19.673], [4.78, 1.476, 15.799], [1.774, 5.908, 19.503], [-0.065, 5.816, 22.996], [3.457, 3.314, 17.838], [3.433, 4.557, 21.418], [-0.064, 0.56, 22.986], [8.692, 3.431, 19.627], [6.994, 8.714, 17.899], [-0.024, 6.293, 17.803], [-0.066, 4.558, 21.416], [5.185, 4.525, 23.371], [6.936, 4.559, 21.417], [3.437, 6.145, 17.558], [-0.064, 2.035, 21.607], [8.688, 9.77, 23.351], [1.684, 6.966, 23.416], [1.321, 1.49, 15.952], [3.436, 7.281, 21.601], [-0.066, 7.28, 21.599], [8.686, 8.396, 21.883], [5.245, 5.982, 19.269], [8.564, 3.094, 15.994], [1.687, 3.149, 21.903], [8.686, 1.709, 23.425], [6.935, 7.28, 21.6], [6.937, 2.035, 21.608], [0.072, 3.542, 17.707], [6.714, 3.432, 17.79], [-0.027, 4.846, 19.298], [5.188, 1.71, 23.425], [1.686, 9.772, 23.351], [2.107, 4.291, 15.721], [8.552, 0.724, 19.524], [3.431, 9.805, 21.398], [9.375, 0.3, 15.266], [7.987, 8.065, 12.387], [5.354, 6.336, 15.76], [4.784, 2.001, 14.13], [1.67, 0.665, 19.6], [1.158, 6.08, 13.486], [-0.135, 7.68, 14.797], [3.868, 7.864, 11.619], [4.778, 5.383, 11.896], [-0.175, 1.093, 17.926], [3.281, 0.775, 17.716], [7.227, 9.945, 15.656], [4.235, 0.115, 11.071], [7.433, 5.571, 15.294], [7.177, 6.149, 17.565], [1.731, 8.628, 19.732], [0.073, 3.608, 15.35], [0.011, 8.781, 17.767], [8.253, 6.923, 13.728], [3.305, 5.818, 15.056], [3.318, 10.003, 15.695], [1.968, 7.464, 15.856], [4.048, 9.591, 13.595]]}, "run_times": ["melt and quench of 2 cells with the learned potential PET-MAD, 64 runs (167 atoms): 3,600 to 5,682 s each on 4 vCPUs (AMD EPYC).", "r²SCAN relaxation, 127 runs (167 atoms): 162 to 1,112 s each on 16 vCPUs (AMD EPYC, Intel Xeon).", "HSE06 single point, 4 runs (167 atoms): 688 to 862 s each on 16 vCPUs (AMD EPYC, Intel Xeon)."]}